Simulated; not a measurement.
{"formula": "Al2AsP", "space_group": "P-4m2", "property": "point defect", "of": {"defect": "C on P's site"}, "method": {"name": "r²SCAN supercell at one k-point, searched from several starting structures in PBEsol, corrected for its size, and set against HSE06's band edges", "program": "VASP 6.6.1, with our DFT code for the band edges and the permittivity, and pydefect 0.10.1 for the correction", "known_error": "Twenty-four acceptors' levels were 0.26 eV from measured ones on average, and mostly too deep; formation energies were 0.5 eV off for Schottky and Frenkel pairs, nearly all in halides, and a like calculation of neutral oxygen vacancies was 0.8 eV off."}, "notes": ["Charges from +1 to −1 were calculated, in a supercell of 48 atoms whose images lie 10.4 Å apart. There, at one mean-value k-point, away from Γ, VASP relaxed ten defect structures with PBEsol, and then, with r²SCAN, the best at each charge that the defect held. A relaxation stops, often at its first step in the second functional, once it is predicted to gain under 4 meV more in the first or 8 meV in the second, and that gain is counted. One that runs out of steps may have up to 50 meV left. The size correction (after Kumagai and Oba) uses a static permittivity of 9.8 to 9.9 by axis.", "Only the nearest neighbours are listed, so longer bonds may be left out.", "The remaining notes are on the crystal's structure and ground state.", "The gap in r²SCAN is typically 20 to 30% too narrow, by our tests."], "caution": "Some of these results are doubtful; see the notes after them.", "structure": {"cell": {"a": 3.943, "c": 5.578}, "sites": [["Al", "2g", 0, 0.5, 0.2581], ["As", "1a", 0, 0, 0], ["P", "1c", 0.5, 0.5, 0.5]], "relaxed_in": "r²SCAN", "starting_structure": "a calculated one, made by putting other elements into a structure from the Materials Project or the Crystallography Open Database and relaxing it with the learned potential PET-OMat"}, "values": {"host_band_gap_eV": 1.92, "stable_charges": [0, -1], "transition_levels": [{"charges": "0/-1", "above_valence_band_eV": 0.07, "below_conduction_band_eV": 1.85, "kind": "shallow acceptor"}], "formation_energy_with_fermi_level_at_valence_band_top_eV": {"0": 2.22, "-1": 2.29}, "formation_energy_with_fermi_level_in_mid_gap_eV": 1.33, "growth_for_these_energies": {"favours_the_defect": "most", "chemical_potentials_from_elements_at_0_K_eV": {"C": 0.0, "P": -1.11}, "in_equilibrium_with": ["the phases into which the crystal would decompose, in its place", "elemental C", "solid AlP from the Materials Project", "solid Al₄C₃ from the Materials Project"]}}, "ground_state": {"method": "r²SCAN", "program": "our DFT code", "energy_above_hull_meV_per_atom": 7, "magnetic_order": "none"}, "notes_on_the_results": {"notes": ["Aligned by the mean electrostatic potential, HSE06's valence-band top lies 0.28 eV below r²SCAN's, and its conduction-band bottom 0.05 eV above r²SCAN's, whose gap is 1.59 eV with the supercell's settings. Unless it is said below, a deep level stays put while those edges move, so its depth changes by that edge's shift.", "The level (0/−1) is shallow: no deeper state of its hole was found by a search that began in PBEsol, and a hydrogen-like model with a calculated band mass of 0.52 free-electron masses binds it by roughly 0.073 eV.", "At a charge of −1, it has 4 Al at 2.02 Å, where P had 4 Al at 2.39 Å.", "These energies put the crystal 7 meV per atom above its competing phases of other formulas, which is within the functional's error, so it is taken as level with them, which narrows the chemical potentials' range or fixes them.", "With the Fermi level at the valence-band top, the formation energy is 3.45 eV at a charge of +1. By these runs that charge is never stable, and in a larger cell the defect may not keep it.", "Another form of this crystal is 3 meV per atom lower, so this one may be unstable to a distortion that this supercell can't hold."]}, "run_times": {"this_property": ["Our DFT code, r²SCAN single point (4 atoms, 96 k-points): 5 s on 4 vCPUs (AMD EPYC).", "Our DFT code, HSE06 single point (4 atoms, 108 k-points): 10 s on 16 vCPUs (AMD EPYC).", "Our DFT code, r²SCAN single point with band energies (4 atoms, 216 k-points, bands at 4 k-points): 6 s on 4 vCPUs (AMD EPYC).", "Our DFT code, r²SCAN DFPT Γ-point phonons, permittivity and Born charges with their ground state (4 atoms, 245 k-points, 700-point k-mesh for the density and further k-points of its own for the field's response): 57 s on 4 vCPUs (AMD EPYC).", "pydefect, finite-size charge corrections, 9 runs: 2 to 3 s each on 4 vCPUs (AMD EPYC), summing to 19 s.", "Its runs, timed or not, include those on the perfect crystal, and any on an element, but not those behind its hull of competing phases."]}}